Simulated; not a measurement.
{"formula": "NdPt5", "space_group": "P6/mmm", "property": "surface energy and work function", "of": {"face": "(1 0 -1 0)", "terminations": ["half a plane of Pt, with 2 Pt at 0.78 Å beneath it as cut", "half a plane of Pt, with NdPt at 1.55 Å beneath it as cut"]}, "method": {"name": "r²SCAN on a slab", "program": "our DFT code", "known_error": "In our r²SCAN tests, work functions were 0.2 eV too low on average and up to 0.7 (37 faces of 16 crystals), and five elements' mean surface energies within 21% of measurement; compounds' are untested."}, "notes": ["The surface stress is rough: in our test on one face of a metal, it went from 0.8 to 1.9 N/m with the mesh and the thickness.", "The cut leaves half of one plane on each side, and a face that ends in a whole plane can have very different values.", "The cut breaks 27.4 Nd–Pt (3.10 to 3.48 Å) and 27.4 Pt–Pt (2.69 to 3.10 Å) bonds per nm², for the two new faces together.", "The slab's two sides differ, so its energy and stress are their means, and any pair of numbers is in the order of the terminations.", "The slab is bare and stoichiometric. A learned potential (PET-OMat) chose its cut and starting positions, from which r²SCAN relaxed it, with its middle held. A reconstruction may have been missed, and no other thickness was tried.", "The values leave out spin–orbit coupling.", "The remaining notes are on the crystal's structure and ground state.", "Nd is calculated as trivalent, with its 4f electrons held in the core, so their moment and levels are left out. Its PAW file is pslibrary's, regenerated with an added f projector that was set by agreement with VASP.", "The ground state's values with spin–orbit coupling are our DFT code's without it, plus the changes that VASP finds in r²SCAN, since our DFT code can't add it with our PAW files that hold 4f electrons in the core."], "structure": {"cell": {"a": 5.375, "c": 4.415}, "sites": [["Nd", "1a", 0, 0, 0], ["Pt", "2c", "1/3", "2/3", 0], ["Pt", "3g", 0.5, 0, 0.5]], "relaxed_in": "r²SCAN", "starting_structure": "a measured one from the Crystallography Open Database", "slab": {"atoms": 36, "thickness_A": 14.0, "surface_cell": {"a": 6.96, "b": 6.96, "gamma": 78.8}}}, "values": {"mean_surface_energy_J_per_m2": 1.77, "work_function_eV": [5.43, 4.37], "mean_tensile_surface_stress_averaged_over_directions_N_per_m": 1.9, "outer_atoms_move_out_from_slab_middle_A": [{"Pt": -0.39}, {"Pt": -0.12}]}, "ground_state": {"method": "r²SCAN", "program": "our DFT code", "energy_above_hull_meV_per_atom": 0, "magnetic_order_without_4f_moments": "none"}, "notes_on_the_results": {"notes": ["Another cut of this face gives 1.73 J/m², as the mean of its two sides.", "Another cut of this face gives 1.85 J/m²."]}, "run_times": {"this_property": ["The learned potential PET-OMat, first guess at the structure, which DFT may not use (6 atoms): 11 s on 4 vCPUs (AMD EPYC).", "The learned potential PET-OMat, screening and relaxations of candidate slabs, 4 runs (at most 112 atoms): from 47 s (1 face) to 4.1 min (12 faces) on 16 vCPUs (AMD EPYC), summing to 6.7 min.", "Our DFT code, r²SCAN relaxation in a fixed cell, 7 runs (cell with vacuum): from 31 s (24 atoms, 49 k-points, 4 steps) to 5.6 min (60 atoms, 24 k-points, 6 steps) on 16 vCPUs (Intel Xeon), summing to 18 min.", "Our DFT code, r²SCAN single point, 11 runs: from 23 s (12 atoms, 1,155 k-points) to 4.6 min (60 atoms, 55 k-points, cell with vacuum) on 16 vCPUs, summing to 21 min.", "Our DFT code, r²SCAN single point, 3 runs (6 atoms): from 23 s (1,815 k-points) to 94 s (2,541 k-points) on 4 vCPUs (Intel Xeon), summing to 3.2 min.", "Together these used 12 vCPU-hours.", "These runs were for 7 cuts of its faces together."]}}